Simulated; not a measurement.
{"material": "amorphous Zr₉₁Ti₉ oxide", "family": "amorphous high-κ oxides", "design": {"base": "Zr", "second": "Ti", "second_percent": 9, "third": null, "third_percent": 0, "fourth": null, "fourth_percent": 0, "nitrogen": 0}, "nominal_atomic_percent": {"O": 66.67, "Ti": 3.0, "Zr": 30.33}, "method": "One cell of this glass, which learned potentials quenched from the melt and DFT then relaxed. One cell's values scatter about the glass's. Springs kept the hot anions from pairing. So fast a quench leaves more disorder than a real glass has, and the composition may really crystallise or unmix. VASP then calculated the cells in r²SCAN+rVV10 at one k-point, without spin. A cell counts as relaxed if no force is over 0.15 eV/Å. A learned potential proposes how the ions follow a strain or a field, and directions in which it slides are pinned. That can leave one cell's modulus a fifth too high. The moduli are Voigt's averages, an upper bound. Neighbours are counted within 1.32 times the cation's usual distance to its three nearest anions, and their means are over the cations. The mean bond length averages each kind of bond's median. The formation energy is from the elements' crystals and molecules, whose runs had their own cutoff and k-meshes, with no correction. The electrons' responses are plain r²SCAN's. The spectrum is of independent electrons on a finer mesh, with the empty bands raised by HSE06's shift. Tauc's line is fitted where α is 30,000 to 200,000 per cm, and no gap is given where it ends well below the cells' lowest transitions. The index is at 633 nm, from ε∞ in a finite field, with that spectrum's dispersion.", "check_against_measurements": {"summary": "Against measurements on dense films and bulk glasses of oxides and oxynitrides, this method's mean error, and its root-mean-square error in a change, were: density 1% low and 5% (45 cases); Young's modulus 18% low and 21% (29 cases); index 1% high and 3% (34 cases); dielectric constant κ 3% low and 37% (76 cases); Tauc gap 13% low and 23% (31 cases, and 1 with no value). Over amorphous materials of all sorts, they were 1% high and 2% for 50 bond lengths, and 1% high and 13% for 53 coordination numbers. No formation energy or thermal conductivity was compared.", "properties": {"density": {"bar": "met", "least_change_taken_as_resolved": "12%"}, "Young's modulus": {"bar": "missed, with an error in a change of 21% (23% among films), against a bar of 11% and 64% for predicting no change", "least_change_taken_as_resolved": "26%"}, "refractive index": {"bar": "missed, with an error in a change of 4.1% among films, against a bar of 3.5% and 19% for predicting no change", "least_change_taken_as_resolved": "7%"}, "dielectric constant κ": {"bar": "missed, with an error in a change of 37% (45% among films), against a bar of 15% and 90% for predicting no change", "least_change_taken_as_resolved": "57%"}, "Tauc gap": {"bar": "missed, with an error in a change of 23%, against a bar of 9% and 39% for predicting no change", "least_change_taken_as_resolved": "26%"}, "mean bond length": {"bar": "missed, with an error in a change of 2.7% among films, against a bar of 2% and 22% for predicting no change", "least_change_taken_as_resolved": "4%"}, "mean coordination number": {"bar": "missed, with an error in a change of 13% (15% among films), against a bar of 10% and 69% for predicting no change", "least_change_taken_as_resolved": "17%"}}}, "known_limit": "In the comparison with measurements, five of nine films with much La or Zr had a calculated κ of 1.6 to 1.8 times the measured one, though two of LaLuO₃ had a third too little. So a rise in κ that comes from adding either may not be real.", "atoms_in_the_cell": {"O": 66, "Ti": 3, "Zr": 30}, "density_g_per_cm3": 5.174, "youngs_modulus_gpa": 139.461, "mean_coordination": 6.182, "mean_bond_length_angstrom": 2.097, "formation_energy_ev_per_atom": -3.632, "static_dielectric_constant": 24.004, "refractive_index": 2.176, "tauc_gap_ev": 4.537, "bulk_modulus_gpa": 128.11, "shear_modulus_gpa": 52.883, "electronic_dielectric_constant": 4.565, "hse06_gap_between_levels_at_gamma_ev": 4.474, "failures": [], "structure_from_the_learned_potential": {"cubic_cell_side_angstrom": 10.809, "positions_angstrom": {"O": [[7.003, 9.267, 8.545], [9.6, 10.098, 9.161], [3.469, 10.765, 3.942], [2.466, 10.405, 1.533], [9.046, 7.953, 1.089], [8.974, 3.388, 6.697], [5.004, 0.127, 0.127], [3.471, 4.797, 10.626], [0.648, 0.345, 7.435], [3.452, 5.436, 7.749], [0.74, 0.607, 10.104], [10.33, 3.467, 3.192], [10.028, 3.034, 9.763], [5.979, 5.701, 0.611], [6.785, 7.334, 5.692], [5.754, 3.021, 0.774], [6.249, 4.846, 6.312], [0.602, 5.603, 9.316], [10.509, 8.092, 4.906], [1.056, 3.669, 7.646], [2.635, 9.781, 8.925], [8.484, 9.162, 6.52], [3.377, 0.406, 6.687], [2.958, 4.394, 3.12], [8.831, 0.771, 6.151], [8.318, 10.76, 0.603], [9.667, 6.151, 7.038], [5.512, 9.408, 2.596], [3.502, 2.13, 0.92], [6.314, 8.517, 10.758], [2.581, 7.403, 5.961], [9.01, 7.407, 9.341], [6.389, 7.148, 3.114], [1.041, 3.528, 0.884], [8.076, 4.694, 8.824], [1.193, 5.457, 4.778], [0.774, 8.453, 10.444], [6.171, 1.878, 6.384], [8.18, 2.948, 1.026], [10.459, 0.309, 4.193], [8.187, 1.259, 3.378], [0.66, 8.601, 7.454], [3.026, 2.461, 8.839], [3.638, 6.556, 1.988], [5.814, 4.437, 2.965], [0.584, 6.791, 1.746], [5.325, 1.582, 3.258], [1.496, 9.938, 5.302], [0.461, 2.441, 5.524], [10.244, 1.524, 1.285], [8.714, 6.157, 3.798], [5.956, 10.276, 5.511], [6.28, 6.706, 8.255], [0.253, 9.508, 2.339], [3.04, 2.597, 5.379], [7.894, 1.485, 8.64], [9.258, 5.13, 0.633], [7.778, 3.606, 4.287], [5.329, 0.429, 8.532], [1.617, 1.536, 2.994], [4.62, 6.174, 4.829], [3.818, 8.41, 0.212], [4.448, 8.494, 7.541], [8.476, 9.166, 3.438], [2.354, 8.359, 3.319], [5.91, 3.407, 9.135]], "Ti": [[1.59, 10.389, 3.562], [10.086, 3.529, 1.341], [0.769, 9.814, 9.148]], "Zr": [[8.2, 9.004, 10.351], [7.194, 4.353, 10.621], [4.244, 4.347, 1.538], [7.95, 7.41, 7.522], [4.392, 0.191, 2.065], [4.739, 1.916, 9.891], [6.907, 2.703, 2.658], [4.571, 1.152, 5.236], [9.809, 7.511, 3.002], [7.019, 3.405, 7.414], [6.707, 8.84, 4.273], [1.562, 1.546, 0.926], [4.935, 9.412, 9.418], [2.395, 4.508, 9.045], [6.82, 5.521, 4.386], [9.38, 10.739, 2.42], [5.382, 7.508, 1.406], [9.307, 2.308, 4.894], [10.011, 4.323, 8.201], [9.374, 1.166, 10.023], [7.165, 0.08, 7.238], [2.667, 9.298, 6.91], [1.899, 1.897, 7.009], [1.489, 3.332, 4.015], [0.538, 6.866, 6.15], [2.1, 8.299, 1.31], [4.846, 6.536, 6.876], [10.37, 6.685, 10.722], [10.284, 10.089, 6.019], [2.892, 6.432, 3.965]]}}, "structure_relaxed_by_dft": {"cubic_cell_side_angstrom": 10.81, "positions_angstrom": {"O": [[6.984, 9.249, 8.543], [9.604, 10.1, 9.179], [3.46, 10.794, 3.938], [2.44, 10.437, 1.533], [9.052, 8.029, 1.107], [8.998, 3.376, 6.701], [4.885, 0.143, 0.113], [3.676, 4.511, 10.511], [0.635, 0.323, 7.425], [3.385, 5.463, 7.786], [0.75, 0.644, 10.069], [10.362, 3.472, 3.159], [10.001, 3.077, 9.8], [6.019, 5.714, 0.623], [6.754, 7.338, 5.713], [5.802, 2.999, 0.79], [6.242, 4.848, 6.327], [0.599, 5.626, 9.342], [10.526, 8.073, 4.907], [1.048, 3.671, 7.661], [2.637, 9.782, 8.915], [8.501, 9.139, 6.558], [3.381, 0.401, 6.689], [2.958, 4.375, 3.135], [8.825, 0.752, 6.11], [8.304, 10.792, 0.595], [9.677, 6.156, 7.052], [5.522, 9.428, 2.591], [3.525, 2.14, 1.028], [6.278, 8.565, 10.779], [2.589, 7.405, 5.936], [8.972, 7.412, 9.362], [6.343, 7.146, 3.131], [1.069, 3.546, 0.795], [8.068, 4.724, 8.799], [1.194, 5.451, 4.786], [0.771, 8.473, 10.427], [6.183, 1.872, 6.38], [8.226, 2.959, 1.017], [10.473, 0.308, 4.169], [8.218, 1.259, 3.349], [0.669, 8.596, 7.45], [2.979, 2.418, 8.843], [3.648, 6.467, 1.941], [5.815, 4.417, 2.968], [0.583, 6.811, 1.744], [5.371, 1.57, 3.282], [1.496, 9.939, 5.291], [0.463, 2.427, 5.536], [10.288, 1.516, 1.281], [8.681, 6.177, 3.795], [5.95, 10.268, 5.524], [6.231, 6.691, 8.278], [0.27, 9.497, 2.356], [3.049, 2.604, 5.408], [7.946, 1.48, 8.604], [9.275, 5.158, 0.64], [7.779, 3.599, 4.307], [5.358, 0.461, 8.561], [1.613, 1.556, 2.999], [4.609, 6.137, 4.829], [3.785, 8.403, 0.214], [4.439, 8.499, 7.529], [8.483, 9.177, 3.473], [2.421, 8.352, 3.296], [5.959, 3.369, 9.133]], "Ti": [[1.574, 10.433, 3.56], [10.109, 3.555, 1.301], [0.761, 9.842, 9.122]], "Zr": [[8.163, 9.03, 10.344], [7.198, 4.352, 10.609], [4.256, 4.331, 1.559], [7.916, 7.376, 7.538], [4.39, 0.215, 2.08], [4.702, 1.969, 9.917], [6.935, 2.7, 2.653], [4.586, 1.159, 5.247], [9.813, 7.512, 3.017], [7.036, 3.395, 7.404], [6.689, 8.838, 4.269], [1.577, 1.559, 0.912], [4.896, 9.438, 9.411], [2.355, 4.493, 9.088], [6.794, 5.512, 4.399], [9.38, 10.722, 2.396], [5.366, 7.505, 1.404], [9.319, 2.305, 4.891], [10.002, 4.342, 8.199], [9.383, 1.188, 10.027], [7.17, 0.068, 7.241], [2.667, 9.297, 6.896], [1.9, 1.886, 7.018], [1.495, 3.343, 4.043], [0.557, 6.855, 6.174], [2.069, 8.349, 1.307], [4.804, 6.528, 6.884], [10.36, 6.733, 10.718], [10.272, 10.063, 5.997], [2.889, 6.421, 3.949]]}}, "run_times": ["melt and quench on the learned potential PET-MAD-S 1.6 (with VASP's single points, to correct its pressure), 6 runs (99 atoms): 4,613 to 10,746 s each on 4 vCPUs (AMD EPYC, Intel Xeon).", "r²SCAN+rVV10 relaxation in VASP, 6 runs (99 atoms): 344 to 1,028 s each on 16 vCPUs (AMD EPYC, Intel Xeon).", "r²SCAN response to a field in VASP, 4 runs (99 atoms): 1,100 to 2,241 s each on 16 vCPUs (AMD EPYC, Intel Xeon).", "r²SCAN+rVV10 force constants in VASP, 4 runs (99 atoms): 527 to 772 s each on 16 vCPUs (AMD EPYC, Intel Xeon).", "r²SCAN+rVV10 elastic constants in VASP, 6 runs (99 atoms): 901 to 1,405 s each on 16 vCPUs (AMD EPYC, Intel Xeon).", "HSE06 levels in VASP, 4 runs (99 atoms): 194 to 320 s each on 16 vCPUs (AMD EPYC, Intel Xeon).", "r²SCAN optical spectrum in VASP, 4 runs (99 atoms): 689 to 782 s each on 16 vCPUs (AMD EPYC, Intel Xeon)."]}